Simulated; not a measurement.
{"material": "amorphous Hf₀.₅Ti₀.₅O₁.₇₁N₀.₁₉ on 4H-SiC", "family": "amorphous insulators on GaN and silicon carbide", "design": {"channel": "4H-SiC", "host": "Hf", "guest": "Ti", "share": 0.5, "nitrogen": 0.1}, "what": "one periodic stack of amorphous Hf₀.₅Ti₀.₅O₁.₇₁N₀.₁₉ and 4H-SiC(0001), with two interfaces", "formula": "Hf17Ti17C120H24N8O68Si120", "method": "Quenched from the melt with the learned potential PET-MAD, and partly relaxed in r²SCAN with the channel's inner planes held. The barriers use this stack's line-up, HSE06 edges for the channel, and dielectric-dependent PBE0 edges for the vibrating glass. The channel is two mirrored halves, whose backs are capped with hydrogen and face each other across a gap.", "check_against_measurements": {"summary": "Barriers for holes were compared with 18 photoemission values from three groups, mostly of simple oxides on GaN. A change of insulator within one group's values was 0.63 eV off, against 1.03 eV for predicting no change, but among the metal oxides alone it was hardly better than predicting no change. Barriers for electrons failed the same check (1.6 eV off, no better than no change), and oxynitrides, the interface's own dipole and the other properties are unchecked.", "properties": {"barrier for holes": {"bar": "missed, with an error in a change of 0.63 eV, where 0.5 was allowed and predicting no change gives 1.03", "least_change_taken_as_resolved": "0.65 eV"}}, "failed": {"barrier for electrons": "an error in a change of 1.63 eV, against a bar of 0.50 and 1.60 for predicting no change"}}, "known_limit": "Against 12 measured cases on GaN and SiC, ten of this method's conduction edges were within about 0.8 eV, as often high as low. MgO's was about 3 eV too low, and that of an oxide of Al and Ti 1.5 eV too high. So a change in the barrier for electrons between insulators was no better than predicting none.", "caveats": ["By our own rule, a cell is partly crystallised if its cations' strongest Bragg peak is over half a perfect crystal's. Glassy ones have 0.15 to 0.4 of it, and some lie between.", "The hybrid's gaps of these glasses can miss those of real films by about 2 eV either way. Silica's is 9.9 eV against a measured 8.9 (Afanas'ev and Stesmans, 2000), and MgO's barriers on GaN are 2.3 eV for holes and 0.1 for electrons, against a measured 1.2 and 2.8 (Supardan and colleagues, 2019)."], "against_photoemission": "This very pair wasn't compared. In the check's Al₂Hf₂O₇ on 4H-SiC, the insulator's conduction edge over the channel's valence edge is 0.24 eV below one group's measured value, and the barrier for holes is 1.01 eV above one group's measured value. In the check's HfO₂ on 4H-SiC, the insulator's conduction edge over the channel's valence edge is 0.23 eV above one group's measured value, and the barrier for holes is 0.57 eV above one group's measured value. Nitrogen moves the valence edge, and this design may miss by another amount.", "quench_ps": 13.8, "partly_crystallised": false, "strongest_bragg_peak_of_the_cations": 0.315, "barriers_ev": {"electrons": 0.232, "holes": 0.937}, "r2scan_gap_at_one_k_point_ev": 1.777, "largest_force_left_ev_angstrom": 0.297, "structure_from_learned_potential": {"lattice_angstrom": [[9.228, 5.328, 0.0], [-9.228, 5.328, 0.0], [0.0, 0.0, 45.616]], "sites_fractional": [["Si", 0.0008, 0.5071, 0.6002], ["Si", 0.1642, 0.836, 0.5999], ["Si", 1.0, 0.0035, 0.6006], ["Si", 0.1654, 0.3351, 0.602], ["Si", 0.3315, 0.6693, 0.6005], ["Si", 0.3324, 0.1716, 0.6016], ["Si", 0.4964, 0.5012, 0.6026], ["Si", 0.6624, 0.8355, 0.6014], ["Si", 0.5007, 0.0028, 0.6007], ["Si", 0.6627, 0.3364, 0.6001], ["Si", 0.8337, 0.6724, 0.6004], ["Si", 0.8316, 0.1712, 0.6007], ["C", 0.168, 0.6717, 0.586], ["C", 0.3333, 0.004, 0.5879], ["C", 0.1655, 0.1696, 0.5872], ["C", 0.3315, 0.5018, 0.5878], ["C", 0.4977, 0.8355, 0.5866], ["C", 0.4976, 0.3371, 0.587], ["C", 0.6633, 0.668, 0.5881], ["C", 0.8319, 0.0021, 0.5879], ["C", 0.6647, 0.1701, 0.5865], ["C", 0.8307, 0.5027, 0.5872], ["C", 0.9995, 0.8378, 0.5861], ["C", 0.0005, 0.3371, 0.5876], ["Si", 0.1672, 0.6676, 0.5453], ["Si", 0.3335, 0.0008, 0.546], ["Si", 0.1665, 0.1672, 0.5458], ["Si", 0.333, 0.5001, 0.546], ["Si", 0.4994, 0.8336, 0.5456], ["Si", 0.4994, 0.3342, 0.5457], ["Si", 0.6655, 0.6665, 0.5462], ["Si", 0.833, 0.0001, 0.546], ["Si", 0.6662, 0.1672, 0.5455], ["Si", 0.8327, 0.5003, 0.5457], ["Si", 1.0, 0.8342, 0.5453], ["Si", 0.0005, 0.334, 0.546], ["C", 0.1667, 0.5, 0.5319], ["C", 0.3333, 0.8333, 0.5319], ["C", 0.1667, 1.0, 0.5319], ["C", 0.3333, 0.3333, 0.5319], ["C", 0.5, 0.6667, 0.5319], ["C", 0.5, 0.1667, 0.5319], ["C", 0.6667, 0.5, 0.5319], ["C", 0.8333, 0.8333, 0.5319], ["C", 0.6667, 1.0, 0.5319], ["C", 0.8333, 0.3333, 0.5319], ["C", 0.0, 0.6667, 0.5319], ["C", 0.0, 0.1667, 0.5319], ["Si", 0.1667, 0.5, 0.4904], ["Si", 0.3333, 0.8333, 0.4904], ["Si", 0.1667, 1.0, 0.4904], ["Si", 0.3333, 0.3333, 0.4904], ["Si", 0.5, 0.6667, 0.4904], ["Si", 0.5, 0.1667, 0.4904], ["Si", 0.6667, 0.5, 0.4904], ["Si", 0.8333, 0.8333, 0.4904], ["Si", 0.6667, 1.0, 0.4904], ["Si", 0.8333, 0.3333, 0.4904], ["Si", 0.0, 0.6667, 0.4904], ["Si", 0.0, 0.1667, 0.4904], ["C", 0.1667, 0.6667, 0.4765], ["C", 0.3333, 0.0, 0.4765], ["C", 0.1667, 0.1667, 0.4765], ["C", 0.3333, 0.5, 0.4765], ["C", 0.5, 0.8333, 0.4765], ["C", 0.5, 0.3333, 0.4765], ["C", 0.6667, 0.6667, 0.4765], ["C", 0.8333, 0.0, 0.4765], ["C", 0.6667, 0.1667, 0.4765], ["C", 0.8333, 0.5, 0.4765], ["C", 0.0, 0.8333, 0.4765], ["C", 0.0, 0.3333, 0.4765], ["Si", 0.1667, 0.6667, 0.4352], ["Si", 0.3333, 0.0, 0.4352], ["Si", 0.1667, 0.1667, 0.4352], ["Si", 0.3333, 0.5, 0.4352], ["Si", 0.5, 0.8333, 0.4352], ["Si", 0.5, 0.3333, 0.4352], ["Si", 0.6667, 0.6667, 0.4352], ["Si", 0.8333, 0.0, 0.4352], ["Si", 0.6667, 0.1667, 0.4352], ["Si", 0.8333, 0.5, 0.4352], ["Si", 0.0, 0.8333, 0.4352], ["Si", 0.0, 0.3333, 0.4352], ["C", 1.0, 0.5, 0.4215], ["C", 0.1667, 0.8333, 0.4215], ["C", 0.0, 0.0, 0.4215], ["C", 0.1667, 0.3333, 0.4215], ["C", 0.3333, 0.6667, 0.4215], ["C", 0.3333, 0.1667, 0.4215], ["C", 0.5, 0.5, 0.4215], ["C", 0.6667, 0.8333, 0.4215], ["C", 0.5, 1.0, 0.4215], ["C", 0.6667, 0.3333, 0.4215], ["C", 0.8333, 0.6667, 0.4215], ["C", 0.8333, 0.1667, 0.4215], ["Si", 1.0, 0.5, 0.38], ["Si", 0.1667, 0.8333, 0.38], ["Si", 0.0, 0.0, 0.38], ["Si", 0.1667, 0.3333, 0.38], ["Si", 0.3333, 0.6667, 0.38], ["Si", 0.3333, 0.1667, 0.38], ["Si", 0.5, 0.5, 0.38], ["Si", 0.6667, 0.8333, 0.38], ["Si", 0.5, 1.0, 0.38], ["Si", 0.6667, 0.3333, 0.38], ["Si", 0.8333, 0.6667, 0.38], ["Si", 0.8333, 0.1667, 0.38], ["C", 0.1667, 0.6667, 0.3661], ["C", 0.3333, 0.0, 0.3661], ["C", 0.1667, 0.1667, 0.3661], ["C", 0.3333, 0.5, 0.3661], ["C", 0.5, 0.8333, 0.3661], ["C", 0.5, 0.3333, 0.3661], ["C", 0.6667, 0.6667, 0.3661], ["C", 0.8333, 0.0, 0.3661], ["C", 0.6667, 0.1667, 0.3661], ["C", 0.8333, 0.5, 0.3661], ["C", 0.0, 0.8333, 0.3661], ["C", 0.0, 0.3333, 0.3661], ["H", 0.1667, 0.6667, 0.3427], ["H", 0.3333, 0.0, 0.3427], ["H", 0.1667, 0.1667, 0.3427], ["H", 0.3333, 0.5, 0.3427], ["H", 0.5, 0.8333, 0.3427], ["H", 0.5, 0.3333, 0.3427], ["H", 0.6667, 0.6667, 0.3427], ["H", 0.8333, 0.0, 0.3427], ["H", 0.6667, 0.1667, 0.3427], ["H", 0.8333, 0.5, 0.3427], ["H", 0.0, 0.8333, 0.3427], ["H", 0.0, 0.3333, 0.3427], ["Si", 0.0012, 0.5052, 0.0009], ["Si", 0.1694, 0.8418, 0.9998], ["Si", 0.9962, 0.0, 0.0001], ["Si", 0.1588, 0.3274, 0.9999], ["Si", 0.3336, 0.668, 0.9983], ["Si", 0.3326, 0.1678, 0.0001], ["Si", 0.4979, 0.5, 0.0076], ["Si", 0.6618, 0.8345, 0.9976], ["Si", 0.4987, 0.003, 0.0003], ["Si", 0.6708, 0.3357, 0.0001], ["Si", 0.8325, 0.6645, 0.0001], ["Si", 0.8292, 0.1675, 0.0003], ["C", 0.1689, 0.6713, 0.0134], ["C", 0.3343, 0.0041, 0.0146], ["C", 0.1654, 0.1665, 0.0138], ["C", 0.3286, 0.4973, 0.0134], ["C", 0.4981, 0.834, 0.013], ["C", 0.5019, 0.3346, 0.0134], ["C", 0.666, 0.6686, 0.0128], ["C", 0.8284, 0.9991, 0.0133], ["C", 0.6655, 0.169, 0.0143], ["C", 0.8333, 0.501, 0.0144], ["C", 0.9969, 0.8329, 0.0136], ["C", 0.9976, 0.3351, 0.0139], ["Si", 0.1676, 0.6681, 0.0549], ["Si", 0.3331, 0.0002, 0.0554], ["Si", 0.166, 0.1661, 0.0551], ["Si", 0.3318, 0.4995, 0.0558], ["Si", 0.4997, 0.8339, 0.0546], ["Si", 0.5003, 0.3327, 0.0559], ["Si", 0.6674, 0.6681, 0.0556], ["Si", 0.8319, 0.9997, 0.0548], ["Si", 0.6668, 0.167, 0.0554], ["Si", 0.8339, 0.5001, 0.0555], ["Si", 0.9996, 0.8332, 0.055], ["Si", 0.9993, 0.3334, 0.0552], ["C", 0.1667, 0.5, 0.0689], ["C", 0.3333, 0.8333, 0.0689], ["C", 0.1667, 1.0, 0.0689], ["C", 0.3333, 0.3333, 0.0689], ["C", 0.5, 0.6667, 0.0689], ["C", 0.5, 0.1667, 0.0689], ["C", 0.6667, 0.5, 0.0689], ["C", 0.8333, 0.8333, 0.0689], ["C", 0.6667, 1.0, 0.0689], ["C", 0.8333, 0.3333, 0.0689], ["C", 0.0, 0.6667, 0.0689], ["C", 0.0, 0.1667, 0.0689], ["Si", 0.1667, 0.5, 0.1104], ["Si", 0.3333, 0.8333, 0.1104], ["Si", 0.1667, 1.0, 0.1104], ["Si", 0.3333, 0.3333, 0.1104], ["Si", 0.5, 0.6667, 0.1104], ["Si", 0.5, 0.1667, 0.1104], ["Si", 0.6667, 0.5, 0.1104], ["Si", 0.8333, 0.8333, 0.1104], ["Si", 0.6667, 1.0, 0.1104], ["Si", 0.8333, 0.3333, 0.1104], ["Si", 0.0, 0.6667, 0.1104], ["Si", 0.0, 0.1667, 0.1104], ["C", 0.1667, 0.6667, 0.1242], ["C", 0.3333, 0.0, 0.1242], ["C", 0.1667, 0.1667, 0.1242], ["C", 0.3333, 0.5, 0.1242], ["C", 0.5, 0.8333, 0.1242], ["C", 0.5, 0.3333, 0.1242], ["C", 0.6667, 0.6667, 0.1242], ["C", 0.8333, 0.0, 0.1242], ["C", 0.6667, 0.1667, 0.1242], ["C", 0.8333, 0.5, 0.1242], ["C", 0.0, 0.8333, 0.1242], ["C", 0.0, 0.3333, 0.1242], ["Si", 0.1667, 0.6667, 0.1656], ["Si", 0.3333, 0.0, 0.1656], ["Si", 0.1667, 0.1667, 0.1656], ["Si", 0.3333, 0.5, 0.1656], ["Si", 0.5, 0.8333, 0.1656], ["Si", 0.5, 0.3333, 0.1656], ["Si", 0.6667, 0.6667, 0.1656], ["Si", 0.8333, 0.0, 0.1656], ["Si", 0.6667, 0.1667, 0.1656], ["Si", 0.8333, 0.5, 0.1656], ["Si", 0.0, 0.8333, 0.1656], ["Si", 0.0, 0.3333, 0.1656], ["C", 1.0, 0.5, 0.1793], ["C", 0.1667, 0.8333, 0.1793], ["C", 0.0, 0.0, 0.1793], ["C", 0.1667, 0.3333, 0.1793], ["C", 0.3333, 0.6667, 0.1793], ["C", 0.3333, 0.1667, 0.1793], ["C", 0.5, 0.5, 0.1793], ["C", 0.6667, 0.8333, 0.1793], ["C", 0.5, 1.0, 0.1793], ["C", 0.6667, 0.3333, 0.1793], ["C", 0.8333, 0.6667, 0.1793], ["C", 0.8333, 0.1667, 0.1793], ["Si", 1.0, 0.5, 0.2208], ["Si", 0.1667, 0.8333, 0.2208], ["Si", 0.0, 0.0, 0.2208], ["Si", 0.1667, 0.3333, 0.2208], ["Si", 0.3333, 0.6667, 0.2208], ["Si", 0.3333, 0.1667, 0.2208], ["Si", 0.5, 0.5, 0.2208], ["Si", 0.6667, 0.8333, 0.2208], ["Si", 0.5, 1.0, 0.2208], ["Si", 0.6667, 0.3333, 0.2208], ["Si", 0.8333, 0.6667, 0.2208], ["Si", 0.8333, 0.1667, 0.2208], ["C", 0.1667, 0.6667, 0.2346], ["C", 0.3333, 0.0, 0.2346], ["C", 0.1667, 0.1667, 0.2346], ["C", 0.3333, 0.5, 0.2346], ["C", 0.5, 0.8333, 0.2346], ["C", 0.5, 0.3333, 0.2346], ["C", 0.6667, 0.6667, 0.2346], ["C", 0.8333, 0.0, 0.2346], ["C", 0.6667, 0.1667, 0.2346], ["C", 0.8333, 0.5, 0.2346], ["C", 0.0, 0.8333, 0.2346], ["C", 0.0, 0.3333, 0.2346], ["H", 0.1667, 0.6667, 0.2581], ["H", 0.3333, 0.0, 0.2581], ["H", 0.1667, 0.1667, 0.2581], ["H", 0.3333, 0.5, 0.2581], ["H", 0.5, 0.8333, 0.2581], ["H", 0.5, 0.3333, 0.2581], ["H", 0.6667, 0.6667, 0.2581], ["H", 0.8333, 0.0, 0.2581], ["H", 0.6667, 0.1667, 0.2581], ["H", 0.8333, 0.5, 0.2581], ["H", 0.0, 0.8333, 0.2581], ["H", 0.0, 0.3333, 0.2581], ["Ti", 0.0889, 0.7288, 0.7628], ["Hf", 0.3149, 0.9966, 0.708], ["O", 0.4865, 0.6926, 0.6856], ["O", 0.1127, 0.6244, 0.9126], ["N", 0.1702, 0.8626, 0.9629], ["O", 0.0236, 0.8307, 0.7918], ["O", 0.1529, 0.0006, 0.6821], ["O", 0.3302, 0.6689, 0.6372], ["O", 0.6459, 0.8162, 0.9622], ["O", 0.2522, 0.7629, 0.8567], ["N", 0.5962, 0.0048, 0.8555], ["Hf", 0.2308, 0.9824, 0.8123], ["O", 0.3141, 0.1562, 0.732], ["Ti", 0.468, 0.8916, 0.7766], ["N", 0.5127, 0.8162, 0.8977], ["N", 0.8744, 0.6104, 0.8432], ["Hf", 0.955, 0.1307, 0.9353], ["O", 0.2753, 0.4989, 0.716], ["O", 0.5964, 0.2766, 0.7496], ["O", 0.7356, 0.2968, 0.8416], ["N", 0.334, 0.643, 0.9617], ["O", 0.1343, 0.8519, 0.7355], ["Ti", 0.8936, 0.4636, 0.8269], ["O", 0.8384, 0.8997, 0.853], ["O", 0.002, 0.6861, 0.6835], ["O", 0.9178, 0.5388, 0.7359], ["O", 0.6925, 0.7023, 0.7991], ["Hf", 0.7122, 0.9465, 0.8814], ["O", 0.5355, 0.7754, 0.752], ["O", 0.1553, 0.1269, 0.9149], ["Hf", 0.3174, 0.5, 0.6696], ["O", 0.5057, 0.0187, 0.965], ["O", 0.1889, 0.6384, 0.7454], ["O", 0.3295, 0.1689, 0.7931], ["O", 0.3891, 0.0544, 0.8435], ["O", 0.173, 0.3305, 0.6384], ["O", 0.7364, 0.6506, 0.74], ["O", 0.5625, 0.5385, 0.9323], ["O", 0.4238, 0.0289, 0.9097], ["Ti", 0.9748, 0.8307, 0.6622], ["Hf", 0.0413, 0.0087, 0.8788], ["O", 0.8475, 0.6986, 0.6356], ["N", 0.9105, 0.2658, 0.7442], ["Ti", 0.5208, 0.8585, 0.6631], ["O", 0.1514, 0.8296, 0.6358], ["Hf", 0.3775, 0.7242, 0.7203], ["O", 0.0966, 0.859, 0.9042], ["O", 0.6419, 0.836, 0.6368], ["O", 0.651, 0.4745, 0.6883], ["O", 0.2761, 0.5076, 0.8394], ["Hf", 0.6871, 0.1946, 0.6637], ["Ti", 0.692, 0.4804, 0.9305], ["O", 0.6592, 0.0122, 0.6877], ["Ti", 0.146, 0.6804, 0.6612], ["Hf", 0.041, 0.6801, 0.8742], ["O", 0.9927, 0.0108, 0.965], ["Hf", 0.0583, 0.4542, 0.72], ["O", 0.3024, 0.5137, 0.9065], ["O", 0.2746, 0.8557, 0.788], ["O", 0.4622, 0.4583, 0.7641], ["O", 0.8416, 0.7908, 0.6898], ["Ti", 0.7895, 0.3507, 0.754], ["O", 0.1343, 0.3185, 0.9642], ["O", 0.0139, 0.5354, 0.6347], ["Hf", 0.1571, 0.491, 0.9376], ["O", 0.8787, 0.9573, 0.9077], ["Ti", 0.256, 0.648, 0.823], ["O", 0.0116, 0.0078, 0.6374], ["O", 0.8213, 0.1789, 0.6357], ["O", 0.0843, 0.8984, 0.8473], ["N", 0.329, 0.8237, 0.6848], ["O", 0.3448, 0.1775, 0.9647], ["O", 0.515, 0.0036, 0.6369], ["O", 0.625, 0.3149, 0.911], ["Hf", 0.8686, 0.7744, 0.8229], ["O", 0.3337, 0.186, 0.6372], ["O", 0.4824, 0.4888, 0.639], ["O", 0.0078, 0.5224, 0.9646], ["O", 0.0255, 0.483, 0.8602], ["O", 0.5859, 0.0631, 0.793], ["Ti", 0.6006, 0.6455, 0.7645], ["O", 0.6786, 0.3385, 0.9639], ["Ti", 0.5824, 0.1309, 0.8306], ["Ti", 0.808, 0.618, 0.7064], ["O", 0.4201, 0.9287, 0.7388], ["O", 0.0227, 0.1719, 0.6912], ["O", 0.0283, 0.3156, 0.9118], ["O", 0.8221, 0.1683, 0.9642], ["O", 0.1345, 0.5152, 0.6783], ["Ti", 0.8526, 0.1526, 0.7086], ["O", 0.6451, 0.3291, 0.6366], ["O", 0.4914, 0.1725, 0.6836], ["O", 0.4284, 0.7502, 0.8046], ["O", 0.8289, 0.6449, 0.9642], ["N", 0.8478, 0.3051, 0.6929], ["Ti", 0.4243, 0.9114, 0.877], ["O", 0.8532, 0.6004, 0.9075], ["O", 0.3278, 0.3195, 0.6824], ["O", 0.8105, 0.4173, 0.7898], ["Hf", 0.0128, 0.6985, 0.9395], ["Ti", 0.4262, 0.2699, 0.7596], ["Hf", 0.1537, 0.3967, 0.8731], ["O", 0.0829, 0.582, 0.8043], ["Hf", 0.2576, 0.0307, 0.9331], ["O", 0.7563, 0.1053, 0.9112], ["Ti", 0.4954, 0.3332, 0.6652], ["Hf", 0.4925, 0.6817, 0.9319], ["O", 0.0927, 0.1967, 0.861], ["Ti", 0.148, 0.159, 0.6661], ["Hf", 0.6302, 0.1573, 0.9338]]}, "structure_after_r2scan": {"lattice_angstrom": [[9.228, 5.328, 0.0], [-9.228, 5.328, 0.0], [0.0, 0.0, 45.616]], "sites_fractional": [["Si", 0.0024, 0.504, 0.5999], ["Si", 0.1659, 0.8332, 0.5997], ["Si", 0.0019, 0.0008, 0.6006], ["Si", 0.1668, 0.332, 0.6017], ["Si", 0.3335, 0.6667, 0.5998], ["Si", 0.3338, 0.1683, 0.6013], ["Si", 0.4988, 0.4984, 0.6021], ["Si", 0.6644, 0.8327, 0.6007], ["Si", 0.5027, 0.0002, 0.6003], ["Si", 0.6644, 0.3331, 0.5997], ["Si", 0.8353, 0.6703, 0.6002], ["Si", 0.8338, 0.1686, 0.5999], ["C", 0.1692, 0.6691, 0.5859], ["C", 0.3348, 0.0013, 0.5879], ["C", 0.1669, 0.1669, 0.5872], ["C", 0.3332, 0.4992, 0.5877], ["C", 0.4993, 0.8332, 0.5863], ["C", 0.4992, 0.3342, 0.5869], ["C", 0.6652, 0.6656, 0.5878], ["C", 0.834, 0.9997, 0.5877], ["C", 0.6665, 0.1677, 0.5862], ["C", 0.8322, 0.5005, 0.5873], ["C", 0.0012, 0.8355, 0.5861], ["C", 0.0022, 0.335, 0.5873], ["Si", 0.1674, 0.6672, 0.5452], ["Si", 0.3337, 0.0003, 0.5459], ["Si", 0.1666, 0.1667, 0.5458], ["Si", 0.3332, 0.4995, 0.5459], ["Si", 0.4996, 0.8332, 0.5454], ["Si", 0.4997, 0.3336, 0.5457], ["Si", 0.6659, 0.666, 0.546], ["Si", 0.8335, 0.9997, 0.5459], ["Si", 0.6663, 0.1667, 0.5453], ["Si", 0.8328, 0.4999, 0.5457], ["Si", 0.0002, 0.8339, 0.5453], ["Si", 0.0008, 0.3337, 0.5458], ["C", 0.1667, 0.5, 0.5319], ["C", 0.3333, 0.8333, 0.5319], ["C", 0.1667, 1.0, 0.5319], ["C", 0.3333, 0.3333, 0.5319], ["C", 0.5, 0.6667, 0.5319], ["C", 0.5, 0.1667, 0.5319], ["C", 0.6667, 0.5, 0.5319], ["C", 0.8333, 0.8333, 0.5319], ["C", 0.6667, 1.0, 0.5319], ["C", 0.8333, 0.3333, 0.5319], ["C", 0.0, 0.6667, 0.5319], ["C", 0.0, 0.1667, 0.5319], ["Si", 0.1667, 0.5, 0.4904], ["Si", 0.3333, 0.8333, 0.4904], ["Si", 0.1667, 1.0, 0.4904], ["Si", 0.3333, 0.3333, 0.4904], ["Si", 0.5, 0.6667, 0.4904], ["Si", 0.5, 0.1667, 0.4904], ["Si", 0.6667, 0.5, 0.4904], ["Si", 0.8333, 0.8333, 0.4904], ["Si", 0.6667, 1.0, 0.4904], ["Si", 0.8333, 0.3333, 0.4904], ["Si", 0.0, 0.6667, 0.4904], ["Si", 0.0, 0.1667, 0.4904], ["C", 0.1667, 0.6667, 0.4765], ["C", 0.3333, 0.0, 0.4765], ["C", 0.1667, 0.1667, 0.4765], ["C", 0.3333, 0.5, 0.4765], ["C", 0.5, 0.8333, 0.4765], ["C", 0.5, 0.3333, 0.4765], ["C", 0.6667, 0.6667, 0.4765], ["C", 0.8333, 0.0, 0.4765], ["C", 0.6667, 0.1667, 0.4765], ["C", 0.8333, 0.5, 0.4765], ["C", 0.0, 0.8333, 0.4765], ["C", 0.0, 0.3333, 0.4765], ["Si", 0.1667, 0.6667, 0.4352], ["Si", 0.3333, 0.0, 0.4352], ["Si", 0.1667, 0.1667, 0.4352], ["Si", 0.3333, 0.5, 0.4352], ["Si", 0.5, 0.8333, 0.4352], ["Si", 0.5, 0.3333, 0.4352], ["Si", 0.6667, 0.6667, 0.4352], ["Si", 0.8333, 0.0, 0.4352], ["Si", 0.6667, 0.1667, 0.4352], ["Si", 0.8333, 0.5, 0.4352], ["Si", 0.0, 0.8333, 0.4352], ["Si", 0.0, 0.3333, 0.4352], ["C", 1.0, 0.5, 0.4215], ["C", 0.1667, 0.8333, 0.4215], ["C", 0.0, 0.0, 0.4215], ["C", 0.1667, 0.3333, 0.4215], ["C", 0.3333, 0.6667, 0.4215], ["C", 0.3333, 0.1667, 0.4215], ["C", 0.5, 0.5, 0.4215], ["C", 0.6667, 0.8333, 0.4215], ["C", 0.5, 1.0, 0.4215], ["C", 0.6667, 0.3333, 0.4215], ["C", 0.8333, 0.6667, 0.4215], ["C", 0.8333, 0.1667, 0.4215], ["Si", 1.0, 0.5, 0.38], ["Si", 0.1667, 0.8333, 0.38], ["Si", 0.0, 0.0, 0.38], ["Si", 0.1667, 0.3333, 0.38], ["Si", 0.3333, 0.6667, 0.38], ["Si", 0.3333, 0.1667, 0.38], ["Si", 0.5, 0.5, 0.38], ["Si", 0.6667, 0.8333, 0.38], ["Si", 0.5, 1.0, 0.38], ["Si", 0.6667, 0.3333, 0.38], ["Si", 0.8333, 0.6667, 0.38], ["Si", 0.8333, 0.1667, 0.38], ["C", 0.1667, 0.6667, 0.3661], ["C", 0.3333, 0.0, 0.3661], ["C", 0.1667, 0.1667, 0.3661], ["C", 0.3333, 0.5, 0.3661], ["C", 0.5, 0.8333, 0.3661], ["C", 0.5, 0.3333, 0.3661], ["C", 0.6667, 0.6667, 0.3661], ["C", 0.8333, 0.0, 0.3661], ["C", 0.6667, 0.1667, 0.3661], ["C", 0.8333, 0.5, 0.3661], ["C", 0.0, 0.8333, 0.3661], ["C", 0.0, 0.3333, 0.3661], ["H", 0.1667, 0.6667, 0.3427], ["H", 0.3333, 0.0, 0.3427], ["H", 0.1667, 0.1667, 0.3427], ["H", 0.3333, 0.5, 0.3427], ["H", 0.5, 0.8333, 0.3427], ["H", 0.5, 0.3333, 0.3427], ["H", 0.6667, 0.6667, 0.3427], ["H", 0.8333, 0.0, 0.3427], ["H", 0.6667, 0.1667, 0.3427], ["H", 0.8333, 0.5, 0.3427], ["H", 0.0, 0.8333, 0.3427], ["H", 0.0, 0.3333, 0.3427], ["Si", 0.0004, 0.5017, 0.0008], ["Si", 0.1666, 0.8359, 0.9996], ["Si", 0.9965, 0.9973, 0.0002], ["Si", 0.1585, 0.3245, 0.0002], ["Si", 0.3324, 0.665, 0.9979], ["Si", 0.3318, 0.1641, 0.9999], ["Si", 0.4984, 0.4978, 0.0058], ["Si", 0.662, 0.8321, 0.9978], ["Si", 0.4959, 0.0001, 0.0001], ["Si", 0.6707, 0.3324, 0.0008], ["Si", 0.8325, 0.6621, 0.0006], ["Si", 0.8286, 0.1648, 0.0009], ["C", 0.168, 0.6675, 0.0134], ["C", 0.3321, 0.0, 0.0146], ["C", 0.1654, 0.164, 0.0139], ["C", 0.3292, 0.4951, 0.0131], ["C", 0.4974, 0.8323, 0.0127], ["C", 0.5011, 0.3323, 0.0133], ["C", 0.6655, 0.6663, 0.0131], ["C", 0.8288, 0.9972, 0.0134], ["C", 0.6638, 0.1646, 0.0145], ["C", 0.8333, 0.4982, 0.0148], ["C", 0.9967, 0.831, 0.0139], ["C", 0.997, 0.3324, 0.014], ["Si", 0.1675, 0.6676, 0.0547], ["Si", 0.3326, 0.9994, 0.0552], ["Si", 0.1661, 0.1656, 0.0551], ["Si", 0.3321, 0.499, 0.0555], ["Si", 0.4993, 0.8335, 0.0544], ["Si", 0.5001, 0.3327, 0.0557], ["Si", 0.667, 0.6673, 0.0555], ["Si", 0.8317, 0.9991, 0.0548], ["Si", 0.6663, 0.1661, 0.0554], ["Si", 0.834, 0.4996, 0.0556], ["Si", 0.9997, 0.8329, 0.055], ["Si", 0.9991, 0.333, 0.0552], ["C", 0.1667, 0.5, 0.0689], ["C", 0.3333, 0.8333, 0.0689], ["C", 0.1667, 1.0, 0.0689], ["C", 0.3333, 0.3333, 0.0689], ["C", 0.5, 0.6667, 0.0689], ["C", 0.5, 0.1667, 0.0689], ["C", 0.6667, 0.5, 0.0689], ["C", 0.8333, 0.8333, 0.0689], ["C", 0.6667, 1.0, 0.0689], ["C", 0.8333, 0.3333, 0.0689], ["C", 0.0, 0.6667, 0.0689], ["C", 0.0, 0.1667, 0.0689], ["Si", 0.1667, 0.5, 0.1104], ["Si", 0.3333, 0.8333, 0.1104], ["Si", 0.1667, 1.0, 0.1104], ["Si", 0.3333, 0.3333, 0.1104], ["Si", 0.5, 0.6667, 0.1104], ["Si", 0.5, 0.1667, 0.1104], ["Si", 0.6667, 0.5, 0.1104], ["Si", 0.8333, 0.8333, 0.1104], ["Si", 0.6667, 1.0, 0.1104], ["Si", 0.8333, 0.3333, 0.1104], ["Si", 0.0, 0.6667, 0.1104], ["Si", 0.0, 0.1667, 0.1104], ["C", 0.1667, 0.6667, 0.1242], ["C", 0.3333, 0.0, 0.1242], ["C", 0.1667, 0.1667, 0.1242], ["C", 0.3333, 0.5, 0.1242], ["C", 0.5, 0.8333, 0.1242], ["C", 0.5, 0.3333, 0.1242], ["C", 0.6667, 0.6667, 0.1242], ["C", 0.8333, 0.0, 0.1242], ["C", 0.6667, 0.1667, 0.1242], ["C", 0.8333, 0.5, 0.1242], ["C", 0.0, 0.8333, 0.1242], ["C", 0.0, 0.3333, 0.1242], ["Si", 0.1667, 0.6667, 0.1656], ["Si", 0.3333, 0.0, 0.1656], ["Si", 0.1667, 0.1667, 0.1656], ["Si", 0.3333, 0.5, 0.1656], ["Si", 0.5, 0.8333, 0.1656], ["Si", 0.5, 0.3333, 0.1656], ["Si", 0.6667, 0.6667, 0.1656], ["Si", 0.8333, 0.0, 0.1656], ["Si", 0.6667, 0.1667, 0.1656], ["Si", 0.8333, 0.5, 0.1656], ["Si", 0.0, 0.8333, 0.1656], ["Si", 0.0, 0.3333, 0.1656], ["C", 1.0, 0.5, 0.1793], ["C", 0.1667, 0.8333, 0.1793], ["C", 0.0, 0.0, 0.1793], ["C", 0.1667, 0.3333, 0.1793], ["C", 0.3333, 0.6667, 0.1793], ["C", 0.3333, 0.1667, 0.1793], ["C", 0.5, 0.5, 0.1793], ["C", 0.6667, 0.8333, 0.1793], ["C", 0.5, 1.0, 0.1793], ["C", 0.6667, 0.3333, 0.1793], ["C", 0.8333, 0.6667, 0.1793], ["C", 0.8333, 0.1667, 0.1793], ["Si", 1.0, 0.5, 0.2208], ["Si", 0.1667, 0.8333, 0.2208], ["Si", 0.0, 0.0, 0.2208], ["Si", 0.1667, 0.3333, 0.2208], ["Si", 0.3333, 0.6667, 0.2208], ["Si", 0.3333, 0.1667, 0.2208], ["Si", 0.5, 0.5, 0.2208], ["Si", 0.6667, 0.8333, 0.2208], ["Si", 0.5, 1.0, 0.2208], ["Si", 0.6667, 0.3333, 0.2208], ["Si", 0.8333, 0.6667, 0.2208], ["Si", 0.8333, 0.1667, 0.2208], ["C", 0.1667, 0.6667, 0.2346], ["C", 0.3333, 0.0, 0.2346], ["C", 0.1667, 0.1667, 0.2346], ["C", 0.3333, 0.5, 0.2346], ["C", 0.5, 0.8333, 0.2346], ["C", 0.5, 0.3333, 0.2346], ["C", 0.6667, 0.6667, 0.2346], ["C", 0.8333, 0.0, 0.2346], ["C", 0.6667, 0.1667, 0.2346], ["C", 0.8333, 0.5, 0.2346], ["C", 0.0, 0.8333, 0.2346], ["C", 0.0, 0.3333, 0.2346], ["H", 0.1667, 0.6667, 0.2581], ["H", 0.3333, 0.0, 0.2581], ["H", 0.1667, 0.1667, 0.2581], ["H", 0.3333, 0.5, 0.2581], ["H", 0.5, 0.8333, 0.2581], ["H", 0.5, 0.3333, 0.2581], ["H", 0.6667, 0.6667, 0.2581], ["H", 0.8333, 0.0, 0.2581], ["H", 0.6667, 0.1667, 0.2581], ["H", 0.8333, 0.5, 0.2581], ["H", 0.0, 0.8333, 0.2581], ["H", 0.0, 0.3333, 0.2581], ["Ti", 0.1037, 0.7159, 0.7624], ["Hf", 0.3242, 0.9862, 0.7077], ["O", 0.4931, 0.6848, 0.6842], ["O", 0.0941, 0.5937, 0.9118], ["N", 0.1649, 0.8466, 0.9626], ["O", 0.0454, 0.8145, 0.7925], ["O", 0.1612, 0.994, 0.6824], ["O", 0.3344, 0.6665, 0.6365], ["O", 0.6478, 0.8164, 0.9623], ["O", 0.2873, 0.7506, 0.8563], ["N", 0.6384, 0.9968, 0.8555], ["Hf", 0.2551, 0.9634, 0.8125], ["O", 0.3348, 0.1478, 0.733], ["Ti", 0.4834, 0.8702, 0.7751], ["N", 0.5355, 0.7943, 0.8953], ["N", 0.9096, 0.5953, 0.8442], ["Hf", 0.9517, 0.1234, 0.9365], ["O", 0.2855, 0.484, 0.7146], ["O", 0.6134, 0.2659, 0.7552], ["O", 0.776, 0.2815, 0.8333], ["N", 0.332, 0.6399, 0.9611], ["O", 0.1453, 0.8395, 0.7354], ["Ti", 0.9347, 0.4584, 0.8242], ["O", 0.861, 0.8714, 0.8544], ["O", 0.0083, 0.6799, 0.6824], ["O", 0.9263, 0.5231, 0.7311], ["O", 0.7156, 0.6838, 0.7996], ["Hf", 0.7389, 0.9248, 0.8819], ["O", 0.5446, 0.7537, 0.7508], ["O", 0.2038, 0.1133, 0.9121], ["Hf", 0.3249, 0.4916, 0.6679], ["O", 0.495, 0.0158, 0.9642], ["O", 0.1957, 0.6217, 0.7437], ["O", 0.3416, 0.1511, 0.7946], ["O", 0.4259, 0.0322, 0.841], ["O", 0.1766, 0.3256, 0.6381], ["O", 0.7447, 0.6314, 0.7402], ["O", 0.546, 0.5177, 0.9413], ["O", 0.4467, 0.0056, 0.9085], ["Ti", 0.9797, 0.8239, 0.6618], ["Hf", 0.0727, 0.9981, 0.8796], ["O", 0.8498, 0.6948, 0.6355], ["N", 0.9145, 0.2587, 0.7446], ["Ti", 0.524, 0.8511, 0.6621], ["O", 0.1549, 0.8246, 0.6357], ["Hf", 0.3866, 0.7103, 0.7191], ["O", 0.107, 0.835, 0.9038], ["O", 0.6455, 0.8306, 0.6361], ["O", 0.661, 0.464, 0.6873], ["O", 0.3199, 0.4871, 0.8417], ["Hf", 0.693, 0.1862, 0.6628], ["Ti", 0.6776, 0.4617, 0.9337], ["O", 0.6648, 0.0037, 0.6869], ["Ti", 0.152, 0.6735, 0.6603], ["Hf", 0.0834, 0.6762, 0.8723], ["O", 0.9918, 0.0053, 0.9651], ["Hf", 0.071, 0.4361, 0.7188], ["O", 0.3117, 0.5083, 0.9079], ["O", 0.2931, 0.8402, 0.786], ["O", 0.4743, 0.4448, 0.7659], ["O", 0.8492, 0.782, 0.6904], ["Ti", 0.8103, 0.3555, 0.7549], ["O", 0.1308, 0.3108, 0.9646], ["O", 0.0174, 0.5296, 0.6345], ["Hf", 0.1572, 0.4804, 0.9376], ["O", 0.9135, 0.963, 0.9078], ["Ti", 0.2885, 0.62, 0.8252], ["O", 0.0167, 0.0025, 0.6374], ["O", 0.8262, 0.1737, 0.635], ["O", 0.1152, 0.8841, 0.8477], ["N", 0.3361, 0.8161, 0.6845], ["O", 0.3451, 0.1674, 0.9647], ["O", 0.5194, 0.999, 0.6365], ["O", 0.6186, 0.2952, 0.9128], ["Hf", 0.8903, 0.7522, 0.8236], ["O", 0.3355, 0.1792, 0.6371], ["O", 0.4863, 0.4832, 0.6385], ["O", 0.0081, 0.5139, 0.9644], ["O", 0.0694, 0.4745, 0.8581], ["O", 0.617, 0.0355, 0.7914], ["Ti", 0.615, 0.6298, 0.7657], ["O", 0.6818, 0.3303, 0.965], ["Ti", 0.6178, 0.109, 0.8281], ["Ti", 0.8178, 0.607, 0.7056], ["O", 0.4356, 0.9153, 0.7379], ["O", 0.0323, 0.1685, 0.6917], ["O", 0.044, 0.2999, 0.9109], ["O", 0.8189, 0.1636, 0.9646], ["O", 0.145, 0.5119, 0.6778], ["Ti", 0.8545, 0.1391, 0.7084], ["O", 0.6472, 0.3207, 0.6362], ["O", 0.4967, 0.1636, 0.6832], ["O", 0.4481, 0.7303, 0.8039], ["O", 0.8296, 0.6412, 0.9652], ["N", 0.858, 0.2899, 0.6916], ["Ti", 0.4585, 0.9016, 0.8757], ["O", 0.8267, 0.584, 0.9113], ["O", 0.3347, 0.312, 0.6819], ["O", 0.8653, 0.4679, 0.7873], ["Hf", 0.0038, 0.6839, 0.9385], ["Ti", 0.44, 0.2568, 0.762], ["Hf", 0.1801, 0.3779, 0.8737], ["O", 0.1248, 0.5597, 0.804], ["Hf", 0.2868, 0.0141, 0.9345], ["O", 0.7625, 0.0825, 0.9125], ["Ti", 0.5013, 0.3233, 0.6648], ["Hf", 0.4947, 0.6704, 0.9333], ["O", 0.1147, 0.1798, 0.8601], ["Ti", 0.1556, 0.1512, 0.6661], ["Hf", 0.6421, 0.148, 0.9343]]}, "definitions": "The barrier for holes is the channel's valence edge less the insulator's, and that for electrons is the insulator's conduction edge less the channel's. By our own rule, the glass's valence edge passes over one filled level for every 20 anions, which in oxides usually puts it 0.2 to 0.7 eV under the highest, and with nitrogen can put it further. Its conduction edge passes over up to as many empty levels that are spread over fewer than ten atoms.", "run_times": ["r²SCAN and HSE06 on the channel's crystal (8 atoms): 8 s on 16 vCPUs (Intel Xeon).", "melt, quench and vibrations of the glass with PET-MAD, 6 runs (99 atoms): 1,106 to 1,254 s each on 4 vCPUs (Intel Xeon).", "r²SCAN relaxation of the glass in the DFT code, 6 runs (99 atoms): 275 to 883 s each on 16 vCPUs (AMD EPYC, Intel Xeon).", "levels of the glass in the DFT code, once with HSE06 and twice with dielectric-dependent PBE0, 6 runs (99 atoms): 352 to 771 s each on 16 vCPUs (AMD EPYC).", "melt and quench of the insulator on the channel with PET-MAD, 10 runs (278 atoms): 705 to 2,109 s each on 16 vCPUs (AMD EPYC, Intel Xeon).", "r²SCAN relaxation of the stack in the DFT code, 10 runs (374 atoms): 266 to 608 s each on 16 vCPUs (AMD EPYC)."]}